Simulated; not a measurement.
{"molecule": "InCl(OiPr)", "what": "The cross section and rate for the ionisation of chloro(isopropoxo)indium by electrons, with its polarisability, in the gas", "formula": "C3H7ClInO", "ligands": {"OiPr": "isopropoxo"}, "about": "Each species is calculated as one molecule in vacuum, in its lowest form found. Molecules are chosen to fill series, and some have never been made.", "series": ["The ions of MCl(OiPr), in the gas", "The ions of In(OiPr)X, in the gas", "The ions of InClX, in the gas", "The ions of InClₙ(OiPr), in the gas", "The ions of InCl₂₋ₙ(OiPr)ₙ, in the gas"], "method": {"structure": "The lowest form found of the neutral, a doublet, from starts that the learned potential OrbMol-v2 proposed. It was relaxed in ωB97X-D3(BJ), in PySCF.", "cross_section": "The binary-encounter-Bethe (BEB) model of Kim and Rudd (Phys. Rev. A 50, 3954), a formula with no fitted constant, on the binding and kinetic energies of Hartree–Fock orbitals from PySCF 2.15.1. Those are in def2-TZVP. The level with the largest share (98%) of the orbital that ωB97X-D3(BJ)'s ion lacks is moved to ωB97M-V's vertical ionisation energy, as is any that lies above that, and the others keep Hartree–Fock's energies, which are often too deep. The rates depend strongly on those levels, so they're rougher than the peak. It's the total over all the ions that a collision gives, but leaves out excitation followed by autoionisation. Orbitals of like energies are listed together. Atoms beyond Ne have that basis uncontracted, and SBKJC core potentials, after Huo and Kim (Chem. Phys. Lett. 319, 576). Ionisation from those cores is left out.", "on_G₀W₀'s_levels": "The same sum, on ωB97X-D3(BJ)'s orbitals in that basis, with their binding energies from PySCF's G₀W₀ (density-fitted, by analytic continuation), and with no level moved. Each estimates a band of the photoelectron spectrum, without spin–orbit coupling, though beyond about 20 eV a real band often breaks up into satellites. Levels that DFT puts deeper than 40 eV only keep DFT's energies, and are marked so. A level's make-up is Löwdin's, in the free atoms' orbitals. Each spin has levels of its own, which only roughly stand for the ion's multiplets.", "dipole_and_polarisability": "ωB97M-V without its VV10 term, in PySCF, with all electrons in x2c-TZVPPall and diffuse functions. The polarisability is the electronic part alone, from the dipole in small static fields."}, "checks_against_measurements": ["On 13 measured peak cross sections of main-group molecules (etchants, CO2 and halides of Si, Ga, Ge and Sn), BEB on Hartree–Fock's levels is off by a mean of 1.54 Å² (20.6%), and it misses the limits that were set beforehand (20% in values, 50% in their differences, and 85% of those with the right sign). Its mean signed error is -9.8%, and its largest is 3.71 Å². Its differences between related molecules are 38% off, and 10 of the 11 that are clearly not zero have the right sign. On those 13, BEB on G₀W₀'s levels is off by 22.7%, and misses the limits too. On 7 more (alcohols, oxides of nitrogen and C2H2), which are too few to judge, the two are off by 12.5% and 20.6%, or 16.1% and 19.5% with a rough value for SiMe4.", "The rates, and the cross sections away from the peak, aren't checked.", "On 240 measured photoelectron bands up to 20 eV, of 50 small closed-shell molecules with no metal (matched in order), G₀W₀ is off by a mean of 0.24 eV (1.6%) and at most 1.0 eV, which passes the limit of 3% that was set beforehand. On 58 measured first bands of closed shells, many with heavy atoms, G₀W₀ is off by a mean of 0.15 eV (1.3%) and at most 0.5 eV, which passes the limit of 3% that was set beforehand. Radicals' aren't checked.", "On 16 measured polarisabilities (of hydrides, halides, three metallocenes and OsO4), ωB97M-V is off by a mean of 0.31 Å³ (3.6%), which passes the limit of 6% that was set beforehand, as do its trends. It had no case like this one, so this counts as unchecked."], "vertical_ionisation_energy_eV": {"ωB97M-V": 8.43, "PBE0-D3(BJ)": 8.33, "r²SCAN-D4": 8.27, "B2GP-PLYP-D3(BJ)": 8.32, "CCSD(T)": 8.33}, "Hartree–Fock_orbitals_[binding_eV,kinetic_eV,electrons]": [[9.1, 27.7, 1, "moved to the ionisation energy"], [11.2, 46.4, 1], [11.5, 52.3, 2], [12.0, 24.1, 4], [12.2, 41.7, 1], [13.0, 31.2, 1], [13.8, 34.7, 4], [14.2, 33.2, 1], [14.8, 34.5, 1], [14.9, 26.8, 2], [15.3, 32.4, 1], [16.3, 34.2, 2], [16.8, 35.9, 2], [17.6, 30.8, 2], [21.5, 40.0, 2], [25.6, 35.1, 2], [27.6, 62.1, 3], [28.0, 60.0, 1], [28.8, 121.5, 6], [29.1, 100.3, 2], [29.7, 77.5, 2], [35.7, 68.3, 2], [98.3, 89.6, 6], [145.5, 59.7, 2], [305.9, 436.0, 6], [558.6, 794.5, 2]], "BEB_cross_section_Å²": {"10 eV": 0.173, "12 eV": 0.454, "15 eV": 1.96, "20 eV": 5.42, "30 eV": 10.4, "50 eV": 14.9, "70 eV": 16.0, "100 eV": 15.8, "200 eV": 12.9, "500 eV": 7.76, "1000 eV": 4.77}, "its_peak": {"eV": 78, "Å²": 16.1}, "BEB_rate_coefficient_for_Maxwellian_electrons_m³_per_s": {"kT = 2 eV": {"value": 3.6e-16, "with_the_methods'_highest_and_lowest_ionisation_energies": [3.6e-16, 3.8e-16]}, "kT = 3 eV": {"value": 2.9e-15, "with_the_methods'_highest_and_lowest_ionisation_energies": [2.9e-15, 3e-15]}, "kT = 5 eV": {"value": 1.9e-14, "with_the_methods'_highest_and_lowest_ionisation_energies": [1.9e-14, 2e-14]}, "kT = 10 eV": {"value": 1e-13, "with_the_methods'_highest_and_lowest_ionisation_energies": [1e-13, 1.1e-13]}}, "on_G₀W₀'s_levels": {"G₀W₀_levels_[binding_eV,kinetic_eV,electrons,make-up]": [[8.6, 33.2, 1, "39% In 5s"], [10.1, 57.0, 2, "68% O 2p"], [10.2, 46.7, 1, "48% O 2p"], [11.1, 37.9, 1, "37% Cl 3p, 26% O 2p"], [11.2, 30.7, 1, "70% Cl 3p"], [11.3, 23.7, 3, "92% Cl 3p"], [12.4, 36.1, 1, "48% Cl 3p"], [12.8, 39.3, 1, "25% C 2p, 25% O 2p"], [13.0, 33.4, 4, "49% C 2p, 30% H 1s"], [14.0, 32.2, 1, "36% C 2p, 20% H 1s"], [14.2, 28.2, 3, "51% C 2p, 32% H 1s"], [15.0, 33.1, 2, "63% C 2p"], [15.6, 37.2, 2, "44% C 2p, 24% O 2p"], [16.2, 31.1, 2, "58% C 2p, 22% H 1s"], [19.3, 41.4, 2, "26% H 1s, 26% C 2p"], [22.7, 36.2, 2, "48% C 2s, 33% H 1s"], [23.7, 78.7, 2, "52% In 4d, 29% Cl 3s"], [24.3, 88.3, 2, "57% In 4d"], [25.1, 119.8, 6, "98% In 4d"], [25.2, 57.0, 2, "48% Cl 3s, 44% In 4d"], [25.2, 74.8, 2, "45% In 4d, 29% C 2s"], [30.1, 68.1, 2, "60% O 2s"], [85.8, 89.8, 6, "100% In 4p", "DFT's"], [128.9, 60.5, 2, "100% In 4s", "DFT's"], [280.1, 435.5, 6, "99% C 1s", "DFT's"], [522.6, 793.9, 2, "100% O 1s", "DFT's"]], "BEB_cross_section_Å²": {"10 eV": 0.134, "12 eV": 0.785, "15 eV": 2.79, "20 eV": 6.8, "30 eV": 12.4, "50 eV": 17.2, "70 eV": 18.3, "100 eV": 17.9, "200 eV": 14.4, "500 eV": 8.66, "1000 eV": 5.31}, "its_peak": {"eV": 76, "Å²": 18.3}, "BEB_rate_coefficient_for_Maxwellian_electrons_m³_per_s": {"kT = 2 eV": 4.8e-16, "kT = 3 eV": 3.8e-15, "kT = 5 eV": 2.5e-14, "kT = 10 eV": 1.3e-13}, "agreement": "Its first level, at 8.58 eV, is 2% above ωB97M-V's vertical ionisation energy. Its peak is 14% above that on Hartree–Fock's levels, and its rate at kT = 3 eV is 32% above theirs."}, "in_ωB97M-V": {"dipole_moment_D": 3.9, "mean_polarisability_Å³": 15.1}, "atoms_in_ωB97X-D3(BJ)_Å": "In 0.000 0.000 0.000; Cl -1.437 1.648 0.852; C 0.263 -2.718 -2.153; C -0.236 -2.919 -0.724; C 0.884 -3.346 0.221; O -0.908 -1.769 -0.243; H -0.561 -2.389 -2.803; H 1.055 -1.948 -2.176; H 0.686 -3.647 -2.567; H -1.002 -3.719 -0.734; H 0.499 -3.458 1.246; H 1.686 -2.584 0.231; H 1.334 -4.302 -0.090", "run_times": ["ωB97X-D3(BJ) relaxations of a neutral species, with its vibrations, and its single points in four functionals and with spin–orbit coupling, and its ions at that structure, its Hartree–Fock orbitals and its dipole in small fields, in PySCF (13 atoms): 948 s on 8 vCPUs (AMD EPYC).", "ωB97X-D3(BJ) single points of a neutral and its cation, with the neutral's Hartree–Fock orbitals and G0W0 levels, in PySCF (13 atoms): 259 s on 4 vCPUs (AMD EPYC)."]}